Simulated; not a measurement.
{"formula": "AgZn2Cl5", "space_group": "Cmcm", "property": "refractive index and optical absorption", "method": {"name": "r²SCAN+rVV10 by independent particles, moved to HSE06's gap, without excitons, local fields, phonons or spin–orbit coupling", "program": "dft", "known_error": "In our tests on 54 crystals with direct gaps over 1.2 eV, it missed the refractive index measured below the gap by 3% on average, while Abbe numbers were about a quarter too high, and absorption near the edge was often only half the measured."}, "notes": ["Local fields would lower the index and the absorption most for light polarised perpendicular to its layers. In our tests on four layered semiconductors, that index less the one within the layers was 0.2 to 0.6 too high, so a large birefringence may be half the real one, and a small one many times too small or of the wrong sign.", "The onsets rest on HSE06's gap, which is too narrow in such halides, and leave out excitons, which lower a real edge and so take back part of that error. In our tests on five, that gap lay from 1.5 eV under the measured edge of absorption to 0.3 above it.", "The remaining notes are on the crystal's structure and ground state.", "r²SCAN+rVV10 puts Cu's and Ag's filled d levels too high, so such a compound's gap is typically 1 to 2 eV too narrow, and can close."], "values": {"refractive_index_at_long_wavelengths": 1.76, "electronic_permittivity": 3.09, "refractive_index_at_589_nm": 1.79, "refractive_index_at_589_nm_by_polarisation": {"along a": 1.76, "along b": 1.81, "along c": 1.79}, "birefringence_at_long_wavelengths": 0.051, "birefringence_at_589_nm": 0.057, "abbe_number": 37, "onset_of_direct_absorption_at_1_per_μm_eV": 4.72, "onset_above_band_gap_eV": 0.2, "onset_of_direct_absorption_at_10_per_μm_eV": 5.87, "direct_absorption_at_589_nm_per_μm": 0, "efficiency_of_an_ideal_solar_cell_0.5_μm_thick_by_direct_absorption_percent": 0.0}, "structure": {"cell": {"a": 3.645, "b": 12.91, "c": 17.449}, "sites": [["Ag", "4c", 0, -0.0066, 0.25], ["Zn", "8f", 0, 0.2511, 0.1258], ["Cl", "4c", 0, 0.3291, 0.25], ["Cl", "8f", 0, 0.0815, 0.1242], ["Cl", "8f", 0, 0.1726, 0.5724]], "relaxed_in": "r²SCAN+rVV10", "starting_structure": "a calculated one from the Alexandria database"}, "ground_state": {"method": "r²SCAN+rVV10", "program": "dft", "energy_above_hull_meV_per_atom": 70, "magnetic_order": "none"}, "notes_on_the_results": {"notes": ["Every transition is moved up by 1.06 eV, which makes the least direct gap 4.56 eV, as in HSE06. The band gap in HSE06 is 4.52 eV, and without phonons nothing is absorbed between the two.", "The transition across r²SCAN+rVV10's least direct gap, at Γ, is weak: its Kane energy 2|p|²/m is 0.75 eV, as a mean over polarisations (0.00 along a, 0.00 along b and 2.2 along c). The first transition at that point whose mean Kane energy is 1 eV or more lies 0.22 eV higher.", "Some polarisation reaches 1 per μm at 4.58 eV, and at 4.81 eV all of them do, a spread of 0.22 eV. By axis, it is first reached at 4.81 eV along a, 4.78 eV along b and 4.58 eV along c.", "Up to 12 eV, the mean ε₂, smoothed by 0.1 eV, has peaks of 3.7 at 8.4 eV and 4.6 at 10.2 eV."]}, "run_times": {"this_property": ["HSE06 single point with band energies (16 atoms, 20 k-points, bands at 6 k-points): 32 s on 16 vCPUs (Intel Xeon).", "r²SCAN+rVV10 single point with independent-particle optics (16 atoms, 48 k-points, 24-point k-mesh for the optics, 153 bands, k·p interpolation between the k-points): 84 s on 4 vCPUs (Intel Xeon).", "r²SCAN+rVV10 single point with independent-particle optics (16 atoms, 48 k-points, 1 k-point for the optics, 33 empty bands): 55 s on 4 vCPUs (Intel Xeon).", "Together these used 18 vCPU-minutes."]}}